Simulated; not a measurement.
{"series": "The step along [-12-10] (that of faces tilted towards (0001)) between (10-11) terraces, on the (10-12) faces of hcp crystals", "what_changes": "the crystal", "about": "These values are gathered from the members' own records, and the series may have further members that aren't given here. A pair of members is compared in the methods that have both. The methods disagree on it if two put it in opposite orders, each by more than any stated margin, and it's otherwise too close to tell if one is within that margin. Signs are counted likewise. A percentage is null where the mean size is within the margin. Agreement between methods doesn't show that they're right.", "quantities": [{"quantity": "the step's energy, in meV/Å, with its lowest ending", "methods_and_checks": [{"for": ["Co"], "about": "Single points in VASP on PBEsol's structures, each stretched to the method's own bulk lattice, at 0 K and with no reconstruction. The slabs are about 18 Å thick, with 0.3 eV of smearing. The method missed our check against 13 measured step energies: r²SCAN+rVV10 was within 20% on Cu, Ag, Pt and Pb, but far off on TiN(111) and Nb(110). Its dipoles were 28% and 76% under two measured ones. For cobalt, r²SCAN+rVV10 may be unreliable. Unlike PBEsol, RPBE and the LDA, it puts the fcc crystal below the hcp one in our runs, and its energies of steps on fcc Co(100) are 53 to 71% above PBEsol's."}, {"for": ["Ru"], "about": "Single points in VASP on PBEsol's structures, each stretched to the method's own bulk lattice, at 0 K and with no reconstruction. The slabs are about 18 Å thick, with 0.3 eV of smearing. The method missed our check against 13 measured step energies: r²SCAN+rVV10 was within 20% on Cu, Ag, Pt and Pb, but far off on TiN(111) and Nb(110). Its dipoles were 28% and 76% under two measured ones."}], "members": [{"member": "Co", "r²SCAN+rVV10": 93.9, "PBEsol": 104.0, "RPBE": 76.4, "LDA": 118.2}, {"member": "Ru", "r²SCAN+rVV10": 149.2, "PBEsol": 153.4, "RPBE": 118.6, "LDA": 162.8}], "agreement": {"margin": 3.0, "all methods": {"on_each_member's_sign": {"agree": 2, "disagree": 0}, "on_each_pair's_order": {"agree": 1, "disagree": 0}}, "PBEsol against r²SCAN+rVV10": {"on_each_member's_sign": {"agree": 2, "disagree": 0}, "on_each_pair's_order": {"agree": 1, "disagree": 0}, "mean_difference": 7.15, "mean_absolute_difference_as_percent_of_the_mean_size": 5.9, "mean_absolute_difference_in_changes_between_members_as_percent_of_their_mean_size": 10.7}, "RPBE against r²SCAN+rVV10": {"on_each_member's_sign": {"agree": 2, "disagree": 0}, "on_each_pair's_order": {"agree": 1, "disagree": 0}, "mean_difference": -24.0, "mean_absolute_difference_as_percent_of_the_mean_size": 19.8, "mean_absolute_difference_in_changes_between_members_as_percent_of_their_mean_size": 23.7}, "LDA against r²SCAN+rVV10": {"on_each_member's_sign": {"agree": 2, "disagree": 0}, "on_each_pair's_order": {"agree": 1, "disagree": 0}, "mean_difference": 19.0, "mean_absolute_difference_as_percent_of_the_mean_size": 15.6, "mean_absolute_difference_in_changes_between_members_as_percent_of_their_mean_size": 19.3}}}, {"quantity": "the step's dipole, in debye for each period, with its lowest ending", "methods_and_checks": [{"for": ["Co"], "about": "Single points in VASP on PBEsol's structures, each stretched to the method's own bulk lattice, at 0 K and with no reconstruction. The slabs are about 18 Å thick, with 0.3 eV of smearing. The method missed our check against 13 measured step energies: r²SCAN+rVV10 was within 20% on Cu, Ag, Pt and Pb, but far off on TiN(111) and Nb(110). Its dipoles were 28% and 76% under two measured ones. For cobalt, r²SCAN+rVV10 may be unreliable. Unlike PBEsol, RPBE and the LDA, it puts the fcc crystal below the hcp one in our runs, and its energies of steps on fcc Co(100) are 53 to 71% above PBEsol's."}, {"for": ["Ru"], "about": "Single points in VASP on PBEsol's structures, each stretched to the method's own bulk lattice, at 0 K and with no reconstruction. The slabs are about 18 Å thick, with 0.3 eV of smearing. The method missed our check against 13 measured step energies: r²SCAN+rVV10 was within 20% on Cu, Ag, Pt and Pb, but far off on TiN(111) and Nb(110). Its dipoles were 28% and 76% under two measured ones."}], "members": [{"member": "Co", "r²SCAN+rVV10": 0.092, "PBEsol": 0.137, "RPBE": 0.125, "LDA": 0.131}, {"member": "Ru", "r²SCAN+rVV10": 0.169, "PBEsol": 0.163, "RPBE": 0.153, "LDA": 0.159}], "agreement": {"margin": 0.02, "all methods": {"on_each_member's_sign": {"agree": 2, "disagree": 0}, "on_each_pair's_order": {"agree": 1, "disagree": 0}}, "PBEsol against r²SCAN+rVV10": {"on_each_member's_sign": {"agree": 2, "disagree": 0}, "on_each_pair's_order": {"agree": 1, "disagree": 0}, "mean_difference": 0.0195, "mean_absolute_difference_as_percent_of_the_mean_size": 19.5, "mean_absolute_difference_in_changes_between_members_as_percent_of_their_mean_size": 66.2}, "RPBE against r²SCAN+rVV10": {"on_each_member's_sign": {"agree": 2, "disagree": 0}, "on_each_pair's_order": {"agree": 1, "disagree": 0}, "mean_difference": 0.0085, "mean_absolute_difference_as_percent_of_the_mean_size": 18.8, "mean_absolute_difference_in_changes_between_members_as_percent_of_their_mean_size": 63.6}, "LDA against r²SCAN+rVV10": {"on_each_member's_sign": {"agree": 2, "disagree": 0}, "on_each_pair's_order": {"agree": 1, "disagree": 0}, "mean_difference": 0.0145, "mean_absolute_difference_as_percent_of_the_mean_size": 18.8, "mean_absolute_difference_in_changes_between_members_as_percent_of_their_mean_size": 63.6}}}]}